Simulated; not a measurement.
{"formula": "Zr4PdAl", "space_group": "I422", "property": "optical response and colour of a metal", "method": {"name": "r²SCAN", "program": "dft", "known_error": "In our tests on 21 metals, its reflectance near 633 nm missed the measured one by 4 percentage points in the median, but by 19 to 28 in copper, TiN and AuAl₂, and in an earlier test by 38 in VN."}, "notes": ["The spectrum is that of independent particles, without local fields or spin–orbit coupling. The free electrons' damping isn't calculated, but taken as 0.1 eV. The transitions between bands are smeared by 0.1 eV, and their lifetimes, which would smooth peaks and dips, are left out.", "A reflectance is a flat surface's at normal incidence, and the colour is that of its mirror reflection in daylight. They and ε are means over polarisations. The film is free-standing and has that mean ε, and the sunlight is AM1.5G. The sphere is far smaller than the wavelength, and a value for a range is a mean over photon energy. The dip is the lowest clear local minimum from 390 to 750 nm, and its place is only rough.", "The lowest plasmon is taken as the first energy at which ε₁ rises through zero with an ε₂ under 2, or under 5 if that zero is sharp. The strongest peak of energy loss can lie far higher. Over 8 eV ε₁ often grazes zero, so the plasmon can be many eV wide, and another zero could have counted. Its energy hasn't been tested against measurement."], "values": {"unscreened_plasma_energy_of_free_electrons_eV": 2.46, "least_unscreened_plasma_energy_over_polarisations_eV": 2.03, "polarisation_of_plasmon_and_onset": "along c", "lowest_plasmon_eV": 16.0, "interband_onset_eV": null, "reflectance_percent": {"450 nm": 56, "550 nm": 58, "633 nm": 59, "650 nm": 60}, "permittivity_at_633_nm": {"ε1": -6.1, "ε2": 19}, "dip_in_reflectance": {"wavelength_nm": 490, "reflectance_percent": 53}, "interband_ε2": {"0.5 eV": 128, "0.75 eV": 74, "1 eV": 48, "1.25 eV": 40, "1.5 eV": 31, "2 eV": 18, "3 eV": 12, "5 eV": 8.5}, "plasmonic_quality_−ε1/ε2_at_633_nm": 0.33, "colour_CIELAB": {"L*": 80, "a*": 2, "b*": 2, "C*": 2}, "sunlight_absorbed_by_an_opaque_piece_percent": 36, "daylight_through_a_10_nm_film_percent": 25, "width_of_hyperbolic_range_eV": 0.0, "absorption_of_a_small_sphere_in_water_um2_per_um3": {"400 to 700 nm": 17, "700 to 1350 nm": 4.2}, "mean_interband_ε2_from_800_to_2500_nm": 60}, "structure": {"cell": {"a": 6.872, "c": 5.205}, "sites": [["Zr", "8j", 0.3459, 0.8459, 0.25], ["Pd", "2a", 0, 0, 0], ["Al", "2b", 0, 0, 0.5]], "relaxed_in": "r²SCAN", "starting_structure": "a calculated one from the Alexandria database"}, "ground_state": {"method": "r²SCAN", "program": "dft", "energy_above_hull_meV_per_atom": 37, "magnetic_order": "none"}, "notes_on_the_results": {"notes": ["The free electrons' plasma energy is 2.46 eV (2.0 across c and 3.2 along c). The plasmon is given for light polarised along c, where the crystal conducts best. That polarisation's ε₁ first rises through zero at 0.18 eV, but with an ε₂ of 364 that is too damped to count as a plasmon. The lowest zero that is sharp, or has little loss, is the plasmon at 16.00 eV.", "For light polarised along c, the ε₂ of the transitions between bands is already over 1 at 0.3 eV, the lowest energy that is looked at, so no onset is given. A clear window, in which it stays under 1 just above the plasmon, is looked for only where the plasmon lies under 5 eV.", "At 633 nm, by axis, ε is −2.3 + 17i across c and −14 + 21i along c. Depending on the polarisation, it reflects 54% across c and 69% along c, a contrast of 15 points.", "The absorption of a small sphere of it in water has no strong, clear peak between 0.5 and 5 eV, but rises to 65 μm² per μm³ by 5 eV. The sphere's plasmon needs ε₁ near −3.5 and a small ε₂.", "From 6.87 eV to 7.47 eV, ε₁ is negative for one polarisation and positive for another, and that is the widest of several such stretches. But to count as hyperbolic it has to be larger in size than ε₂ in both, and no such range is 0.05 eV wide. Within that stretch it comes nearest at 7.29 eV, where ε is 0.41 + 4.5i across c and −0.30 + 3.2i along c."]}, "run_times": {"this_property": ["r²SCAN single point with independent-particle optics (6 atoms, 500 k-points, 250-point k-mesh for the optics, 96 bands, k·p interpolation between the k-points): 50 s on 4 vCPUs (AMD EPYC)."]}}